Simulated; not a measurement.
{"formula": "TaV2Te6", "space_group": "C2/m", "property": "band gap", "method": {"name": "HSE06, without phonons or spin–orbit coupling", "program": "dft", "known_error": "In our tests HSE06 left no gap in two magnets that are measured to have one of about 1 eV or more."}, "notes": ["The calculation keeps the crystal's symmetry, so it could miss a gap that needs orbitals or charges to order, or atoms to pair.", "The remaining notes are on the crystal's structure and ground state.", "r²SCAN+rVV10 can give a metal moments that are too large, or that the real one lacks, and can choose the wrong order."], "structure": {"cell": {"a": 14.685, "b": 3.653, "c": 9.296, "beta": 108.41}, "sites": [["Ta", "2a", 0, 0, 0], ["V", "4i", 0.3485, 0, 0.6849], ["Te", "4i", 0.0153, 0, 0.3081], ["Te", "4i", 0.2984, 0, 0.3727], ["Te", "4i", 0.3539, 0, 0.978]], "relaxed_in": "r²SCAN+rVV10", "starting_structure": "a calculated one, made by putting other elements into a structure from the Materials Project or the Crystallography Open Database and relaxing it with the learned potential PET-OMat"}, "values": {"band_gap_eV": 0.0}, "ground_state": {"method": "r²SCAN+rVV10", "program": "dft", "energy_above_hull_meV_per_atom": 59, "band_gap_eV": 0.0, "band_gap_with_spin_orbit_eV": 0.0, "magnetic_order": "antiferromagnetic"}, "run_times": {"this_property": ["HSE06 single point with band energies (18 atoms, 40 k-points, bands at 8 k-points, spin-polarised): 31 min on 32 vCPUs (AMD EPYC).", "PBEsol+U single point, 7 runs (18 atoms, 12 k-points, spin-polarised): 22 to 38 s each on 4 vCPUs (AMD EPYC), summing to 3.2 min.", "PBEsol+U search for the lowest filling of the orbitals (18 atoms, 12 k-points, spin-polarised, light settings): 6.2 min on 4 vCPUs (AMD EPYC).", "HSE06 single point with band energies, with its SCF unconverged, 2 runs (18 atoms, 40 k-points, bands at 8 k-points, spin-polarised): 4.5 to 8.6 min each on 32 vCPUs (AMD EPYC).", "Together these used 24 vCPU-hours."]}}